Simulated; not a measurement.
{"material": "amorphous SiO₂/largely crystalline HfO₂ with an oxide layer of 50% In and 50% La, at 10.9×10¹⁴ cations/cm²", "family": "thinner and thicker dipole layers between amorphous silica and largely crystalline hafnia", "design": {"dopant": "In", "codopant": "La", "share": 50, "cations": 12}, "added_cations_1e14_per_cm2": {"In": 5.44, "La": 5.44}, "method": "Learned potentials made this structure. NEP89 quenched the two films, and PET-MAD relaxed them, and then, with every mass set to 25 u, melted the middle of the stack at 5000 K, held it at 3200 K for 4.5 ps, cooled it to 1400 K in 9 ps and then to 100 K, and relaxed it. r²SCAN at 500 eV (PAW, Γ point, dipole correction) then relaxed it for up to 12 steps, towards 0.12 eV/Å. Atoms tagged 0 stayed where the potentials put them, and those tagged 2 moved as one body. The undoped stacks' and crystalline oxides' values were calculated beforehand in the DFT code, with the same PAW files. A threshold shift is the vacuum step of a blank, which is the same stack with a layer of HfO₂, less this stack's. The blank's layer has as many cations as this one. What HSE06 adds to the blank is taken from a blank with eight. No cell was tested for whether bonds still join the silica to the hafnia.", "check_against_measurements": "At this dose the method failed its check. With La, Al and Y, mean shifts from the blank were 0.37 V off, where predicting no shift gives 0.29, though the three came out in the measured order. From the stack with no layer, which wasn't the check's zero, they were 0.20 V off. The measured values were interpolated or scaled from other doses, and the other elements and quantities are unchecked at this one. No measured shift was compared for In. Measured with La alone, in other stacks: −55 mV for each 10¹⁴/cm² (Suarez-Segovia et al., IEEE Electron Device Letters), and −0.35 V from a cap of unknown dose (Sato et al., VLSI Symposium 2008).", "limits": "There is no silicon channel, gate metal or fixed charge, and the layer was put at the interface by hand. The potentials have no explicit long-range electrostatics. PET-MAD's energies favour large dipoles more than r²SCAN's do, so it probably exaggerates differences between layers. The slab's free faces can set its gap. The melt's height is fixed by an assumed volume for each oxide, which the added thickness mostly repeats.", "note": "This is one small glass. Its step scatters from glass to glass by 0.6 to 1.2 V, depending on the layer, so only the mean of many is a prediction. A state's shares are as the DFT code divides it among the atoms, and another division would give other shares.", "zero_of_the_shifts": "The blank only adds HfO₂ to HfO₂, which should shift nothing, yet its vacuum step lies 0.41 ± 0.05 V from that of the stack with no layer, for an unknown cause. So the zero of these shifts is unsure by about that much, and those from the blank were mostly more negative than the measured ones.", "threshold_shift_of_all_cells_V": {"mean": -0.712, "standard_error": 0.066, "cells": 126, "mean_from_the_stack_with_no_layer": -0.309}, "r2SCAN": {"vacuum_step_hafnia_less_silica_eV": -1.002, "slab_gap_eV": 3.684, "highest_filled_state_shares": {"Si": 0.0, "O": 0.94, "Hf": 0.02, "In": 0.02, "La": 0.01}, "lowest_empty_state_shares": {"Si": 0.03, "O": 0.57, "Hf": 0.06, "In": 0.29, "La": 0.04}, "threshold_shift_V": -0.842, "largest_force_left_eV_per_angstrom": 0.058, "dopants": {"In": {"effective_coordination_number": 5.66, "oxygen_bond_angstrom": 2.163, "share_of_its_oxygens_on_Si": 0.35, "share_of_its_oxygens_on_Hf": 0.52}, "La": {"effective_coordination_number": 5.85, "oxygen_bond_angstrom": 2.444, "share_of_its_oxygens_on_Si": 0.61, "share_of_its_oxygens_on_Hf": 0.45}}, "Si_O_Si_bridges": 38, "oxygens_on_one_Si": 20, "O_O_bonds": 0}, "structure_from_the_learned_potentials": {"cell_angstrom": [10.5, 10.5, 30.0], "elements": "Si O O O O Si O Si O O O O O O O O Si O O O O Si Si O Si Si Si Si O O O O O O O O O Si O O O Si Si O O O Si O Si Si Si Si O O Si O O O O O O O Si Si O O Si Si O Si O O Hf O O O Hf O O Hf O Hf Hf Hf O O O Hf Hf Hf O O O O O O O O O O O Hf O Hf Hf O O O Hf Hf O Hf O Hf O O O O O Hf Hf O O O O O Hf O O O O Hf Hf O Hf O O O O O O O Hf Hf O O In In O La O La La O La O O O O In O O O O In In O O O La O O In La", "tags": "111110011001101000000000011101110111111111001001100110110110101100000001212111111121211212121212122122221121111111212222212221112212211122221222111111111111111111111111111111", "positions_angstrom": [[1.58, 6.874, 11.043], [5.385, 2.966, 9.394], [10.174, 9.895, 12.267], [2.501, 8.233, 10.897], [3.99, 10.479, 10.229], [8.188, 0.898, 6.691], [1.486, 5.811, 5.042], [2.606, 9.863, 10.975], [0.444, 4.395, 13.852], [5.612, 6.841, 7.038], [10.018, 4.666, 8.301], [8.069, 3.219, 9.528], [8.392, 3.865, 13.61], [2.063, 1.444, 7.662], [8.831, 8.996, 10.207], [3.98, 1.221, 5.713], [5.26, 0.381, 6.284], [0.76, 6.857, 7.357], [5.217, 0.581, 7.884], [10.128, 4.132, 5.795], [8.543, 2.496, 7.017], [6.962, 6.324, 7.837], [1.515, 7.2, 5.951], [6.756, 0.891, 5.879], [4.861, 9.972, 8.993], [3.325, 5.151, 13.167], [9.32, 2.497, 10.281], [9.358, 0.759, 12.695], [9.312, 0.175, 5.717], [4.082, 2.909, 17.467], [6.36, 3.971, 11.416], [3.257, 3.597, 12.703], [3.102, 7.544, 6.165], [0.088, 7.398, 11.464], [6.35, 1.399, 16.007], [2.885, 10.497, 12.417], [6.276, 9.462, 9.636], [1.459, 9.97, 16.001], [1.505, 10.462, 9.941], [10.355, 1.753, 9.206], [6.576, 5.443, 9.162], [5.588, 2.106, 14.737], [1.259, 4.335, 5.755], [4.125, 8.691, 8.3], [1.497, 5.935, 9.687], [7.865, 5.227, 6.972], [2.407, 1.551, 6.032], [8.296, 8.034, 12.623], [7.952, 7.819, 14.218], [0.943, 5.465, 8.178], [9.067, 4.085, 7.05], [7.753, 9.158, 9.016], [8.351, 0.437, 13.869], [0.387, 9.993, 7.581], [9.468, 8.574, 11.632], [2.212, 8.898, 15.017], [1.448, 0.438, 5.336], [8.726, 1.352, 11.294], [4.807, 9.566, 16.532], [7.754, 7.709, 8.27], [9.943, 3.653, 11.303], [8.077, 10.421, 8.036], [6.598, 3.922, 9.8], [9.85, 3.606, 12.962], [0.643, 8.482, 5.398], [5.111, 9.277, 5.959], [0.287, 9.986, 5.958], [4.492, 8.036, 6.843], [2.027, 2.975, 5.298], [0.948, 0.635, 8.582], [1.867, 4.512, 7.258], [2.91, 5.058, 14.814], [8.436, 9.687, 23.42], [1.02, 4.262, 19.538], [4.555, 9.68, 24.906], [8.628, 9.694, 21.248], [10.016, 0.815, 20.815], [10.003, 5.743, 16.49], [8.633, 7.944, 19.372], [3.673, 4.917, 16.867], [5.988, 9.754, 20.933], [4.78, 7.97, 20.769], [0.602, 0.926, 24.517], [2.123, 6.192, 19.58], [7.321, 0.938, 23.136], [0.751, 6.202, 21.188], [7.81, 9.387, 17.387], [5.853, 0.933, 24.53], [9.997, 4.604, 20.903], [3.193, 6.172, 23.426], [6.045, 8.107, 19.06], [1.746, 9.674, 24.944], [3.646, 0.956, 19.139], [4.556, 6.175, 24.907], [3.429, 6.099, 21.294], [1.748, 6.171, 24.944], [3.448, 2.758, 21.069], [7.001, 6.187, 24.958], [1.751, 2.672, 24.943], [3.498, 9.73, 21.28], [4.606, 4.431, 22.942], [0.604, 7.924, 24.521], [4.602, 0.928, 22.945], [0.603, 4.424, 24.52], [4.633, 0.96, 17.243], [10.352, 2.007, 13.189], [4.559, 2.683, 24.899], [8.691, 6.13, 21.258], [7.422, 2.662, 19.615], [10.046, 7.873, 20.829], [0.622, 7.525, 19.089], [4.803, 0.896, 20.828], [8.913, 2.7, 21.232], [2.53, 2.76, 19.023], [9.848, 0.938, 22.933], [6.082, 2.575, 21.095], [9.853, 7.932, 22.937], [4.606, 7.923, 22.948], [9.806, 9.687, 24.891], [5.852, 4.434, 24.532], [8.439, 6.187, 23.425], [4.975, 6.243, 16.643], [7.324, 7.935, 23.14], [7.002, 2.685, 24.952], [6.998, 9.685, 24.949], [0.603, 9.607, 20.875], [4.849, 4.467, 20.782], [9.285, 8.064, 15.115], [2.075, 0.924, 23.129], [9.807, 6.182, 24.899], [1.009, 1.532, 19.691], [8.437, 2.688, 23.421], [3.192, 9.674, 23.427], [6.249, 4.254, 19.219], [7.424, 9.682, 19.464], [0.477, 9.174, 17.042], [9.85, 4.435, 22.936], [2.079, 7.922, 23.136], [7.323, 4.44, 23.141], [2.075, 4.423, 23.13], [5.863, 3.707, 14.827], [9.809, 2.683, 24.893], [5.854, 7.931, 24.534], [3.191, 2.675, 23.422], [0.569, 0.624, 15.3], [8.707, 0.926, 19.262], [7.308, 6.145, 19.372], [8.065, 4.805, 15.822], [2.533, 0.284, 16.946], [1.816, 2.534, 14.728], [8.84, 4.343, 19.225], [4.442, 9.652, 14.232], [8.678, 0.66, 16.075], [6.171, 1.017, 18.906], [2.03, 9.629, 19.065], [4.051, 1.544, 15.153], [3.555, 4.678, 19.123], [2.168, 6.082, 12.369], [7.559, 6.222, 14.365], [6.491, 4.908, 13.18], [8.756, 3.064, 16.718], [2.125, 6.042, 17.35], [5.685, 1.396, 13.282], [3.382, 7.777, 19.347], [9.379, 7.766, 17.337], [10.35, 4.059, 17.679], [7.627, 6.416, 17.282], [5.91, 6.226, 20.937], [4.702, 5.947, 13.011], [4.596, 2.198, 11.388], [6.6, 8.576, 14.712], [1.624, 3.203, 17.103], [6.097, 7.958, 16.87], [1.08, 6.658, 15.103]]}, "structure_after_r2SCAN": {"cell_angstrom": [10.5, 10.5, 30.0], "elements": "Si O O O O Si O Si O O O O O O O O Si O O O O Si Si O Si Si Si Si O O O O O O O O O Si O O O Si Si O O O Si O Si Si Si Si O O Si O O O O O O O Si Si O O Si Si O Si O O Hf O O O Hf O O Hf O Hf Hf Hf O O O Hf Hf Hf O O O O O O O O O O O Hf O Hf Hf O O O Hf Hf O Hf O Hf O O O O O Hf Hf O O O O O Hf O O O O Hf Hf O Hf O O O O O O O Hf Hf O O In In O La O La La O La O O O O In O O O O In In O O O La O O In La", "tags": "111110011001101000000000011101110111111111001001100110110110101100000001212111111121211212121212122122221121111111212222212221112212211122221222111111111111111111111111111111", "positions_angstrom": [[1.56, 6.87, 10.99], [5.34, 3.033, 9.145], [10.15, 9.862, 12.184], [2.482, 8.228, 10.864], [3.96, 10.434, 10.222], [8.188, 0.898, 6.691], [1.486, 5.811, 5.042], [2.556, 9.854, 10.954], [0.416, 4.329, 13.674], [5.612, 6.841, 7.038], [10.018, 4.666, 8.301], [8.042, 3.201, 9.381], [8.346, 3.811, 13.446], [2.063, 1.444, 7.662], [8.893, 9.017, 10.102], [3.98, 1.221, 5.713], [5.26, 0.381, 6.284], [0.76, 6.857, 7.357], [5.217, 0.581, 7.884], [10.128, 4.132, 5.795], [8.543, 2.496, 7.017], [6.962, 6.324, 7.837], [1.515, 7.2, 5.951], [6.756, 0.891, 5.879], [4.861, 9.972, 8.993], [3.277, 5.062, 12.976], [9.279, 2.483, 10.16], [9.297, 0.724, 12.542], [9.312, 0.175, 5.717], [3.941, 2.809, 17.127], [6.336, 3.834, 11.249], [3.14, 3.539, 12.449], [3.102, 7.544, 6.165], [0.064, 7.367, 11.385], [6.29, 1.278, 15.729], [2.77, 10.515, 12.38], [6.276, 9.466, 9.635], [1.324, 9.861, 15.678], [1.473, 10.466, 9.933], [10.362, 1.772, 9.121], [6.582, 5.467, 9.159], [5.576, 2.022, 14.458], [1.259, 4.335, 5.755], [4.125, 8.691, 8.3], [1.53, 5.917, 9.656], [7.865, 5.227, 6.972], [2.407, 1.551, 6.032], [8.22, 7.986, 12.409], [7.869, 7.744, 13.992], [0.943, 5.465, 8.178], [9.067, 4.085, 7.05], [7.749, 9.16, 8.995], [8.243, 0.407, 13.667], [0.387, 9.993, 7.581], [9.454, 8.552, 11.532], [2.075, 8.727, 14.771], [1.448, 0.438, 5.336], [8.69, 1.304, 11.123], [4.681, 9.467, 16.271], [7.754, 7.709, 8.27], [9.888, 3.651, 11.154], [8.077, 10.421, 8.036], [6.576, 3.899, 9.646], [9.8, 3.567, 12.804], [0.643, 8.482, 5.398], [5.111, 9.277, 5.959], [0.287, 9.986, 5.958], [4.492, 8.036, 6.843], [2.027, 2.975, 5.298], [0.948, 0.635, 8.582], [1.867, 4.512, 7.258], [2.895, 4.929, 14.592], [8.28, 9.589, 23.062], [0.886, 4.145, 19.225], [4.399, 9.582, 24.549], [8.474, 9.615, 20.908], [9.859, 0.723, 20.458], [9.854, 5.618, 16.212], [8.472, 7.856, 19.068], [3.603, 4.826, 16.592], [5.832, 9.66, 20.611], [4.615, 7.875, 20.424], [0.445, 0.828, 24.159], [1.97, 6.091, 19.221], [7.165, 0.84, 22.779], [0.597, 6.121, 20.831], [7.673, 9.268, 17.096], [5.696, 0.835, 24.173], [9.856, 4.516, 20.566], [3.037, 6.073, 23.068], [5.889, 8.012, 18.75], [1.59, 9.575, 24.587], [3.504, 0.856, 18.791], [4.399, 6.077, 24.55], [3.27, 5.994, 20.942], [1.592, 6.072, 24.587], [3.301, 2.651, 20.73], [6.844, 6.089, 24.601], [1.594, 2.574, 24.586], [3.34, 9.638, 20.921], [4.449, 4.332, 22.585], [0.447, 7.826, 24.164], [4.445, 0.83, 22.587], [0.446, 4.325, 24.163], [4.539, 0.874, 16.929], [10.289, 1.974, 12.995], [4.402, 2.584, 24.542], [8.537, 6.033, 20.921], [7.286, 2.58, 19.246], [9.9, 7.784, 20.485], [0.448, 7.411, 18.708], [4.658, 0.804, 20.483], [8.766, 2.6, 20.871], [2.385, 2.648, 18.679], [9.692, 0.84, 22.576], [5.942, 2.487, 20.734], [9.696, 7.834, 22.58], [4.449, 7.825, 22.59], [9.649, 9.589, 24.534], [5.696, 4.335, 24.175], [8.282, 6.088, 23.068], [4.913, 6.133, 16.353], [7.167, 7.837, 22.782], [6.845, 2.586, 24.595], [6.842, 9.586, 24.592], [0.444, 9.511, 20.509], [4.702, 4.366, 20.438], [9.208, 7.988, 14.873], [1.918, 0.825, 22.771], [9.651, 6.083, 24.541], [0.857, 1.426, 19.34], [8.28, 2.589, 23.064], [3.035, 9.576, 23.07], [6.094, 4.163, 18.861], [7.269, 9.593, 19.149], [0.304, 9.195, 16.778], [9.694, 4.337, 22.579], [1.923, 7.824, 22.778], [7.167, 4.342, 22.784], [1.919, 4.325, 22.773], [5.844, 3.628, 14.622], [9.653, 2.585, 24.536], [5.698, 7.832, 24.177], [3.035, 2.577, 23.065], [0.452, 0.482, 14.915], [8.565, 0.82, 18.898], [7.168, 6.049, 19.066], [7.873, 4.693, 15.62], [2.419, 0.23, 16.546], [1.789, 2.364, 14.486], [8.69, 4.28, 18.913], [4.358, 9.554, 14.002], [8.627, 0.544, 15.88], [6.026, 0.918, 18.586], [1.892, 9.553, 18.724], [4.037, 1.453, 14.847], [3.41, 4.569, 18.793], [2.116, 6.069, 12.304], [7.483, 6.157, 14.136], [6.458, 4.833, 12.964], [8.542, 2.939, 16.547], [2.011, 5.922, 17.029], [5.657, 1.4, 12.972], [3.217, 7.678, 19.006], [9.29, 7.647, 17.062], [10.206, 3.935, 17.373], [7.508, 6.331, 17.002], [5.747, 6.125, 20.607], [4.657, 5.821, 12.74], [4.512, 2.23, 11.133], [6.51, 8.497, 14.454], [1.46, 3.064, 16.795], [5.997, 7.867, 16.578], [0.964, 6.491, 14.824]]}, "run_times": ["melt and quench of 2 cells with the learned potential PET-MAD, 64 runs (174 atoms): 2,218 to 4,965 s each on 4 vCPUs (AMD EPYC, Intel Xeon).", "r²SCAN relaxation, 128 runs (174 atoms): 149 to 1,180 s each on 16 vCPUs (AMD EPYC, Intel Xeon).", "HSE06 single point, 4 runs (174 atoms): 470 to 795 s each on 16 vCPUs (AMD EPYC, Intel Xeon)."]}